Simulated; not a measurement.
{"formula": "SrAgBr2Cl", "space_group": "P2_1/m", "property": "band gap", "method": {"name": "HSE06, without phonons or spin–orbit coupling, but for the values that name the coupling", "program": "dft", "known_error": "In our tests on 80 compounds of Cu or Ag, HSE06 missed the measured gap by 0.35 eV on average, and was usually too narrow."}, "caution": "The crystal's structure or ground state is in some doubt; see the notes after the results.", "structure": {"cell": {"a": 7.837, "b": 4.435, "c": 8.192, "beta": 88.03}, "sites": [["Ag", "2e", 0.1042, 0.25, -0.0759], ["Sr", "2e", 0.732, 0.25, 0.5891], ["Br", "2e", 0.7209, 0.25, 0.9694], ["Br", "2e", 1.0158, 0.25, 0.3142], ["Cl", "2e", 0.3637, 0.25, 0.6232]], "relaxed_in": "r²SCAN+rVV10", "starting_structure": "a calculated one from the Alexandria database"}, "values": {"band_gap_eV": 3.55, "gap_type": "direct", "valence_top_at": "Γ", "conduction_bottom_at": "Γ", "least_direct_gap_eV": 3.55, "band_gap_with_spin_orbit_eV": 3.53}, "ground_state": {"method": "r²SCAN+rVV10", "program": "dft", "energy_above_hull_meV_per_atom": 85, "band_gap_eV": 2.71, "magnetic_order": "none"}, "notes_on_the_results": {"notes": ["The gap with spin–orbit coupling is HSE06's, less the 0.02 eV that the coupling takes from the gap in r²SCAN on this structure.", "The remaining notes are on the crystal's structure and ground state.", "The crystal's relaxation moved far from the starting structure."]}, "run_times": {"this_property": ["HSE06 single point with band energies (10 atoms, 45 k-points, bands at 5 k-points): 10 s on 16 vCPUs (AMD EPYC).", "r²SCAN single point, 2 runs (10 atoms): 8 s (36 k-points) and 18 s (144 k-points) on 4 vCPUs (Intel Xeon).", "r²SCAN single point with band energies (10 atoms, 36 k-points, bands at 84 k-points): 11 s on 16 vCPUs (Intel Xeon).", "r²SCAN single point with band energies (10 atoms, 36 k-points, bands at 5 k-points): 9 s on 4 vCPUs (Intel Xeon).", "r²SCAN+SOC single point with band energies (10 atoms, 36 k-points, with a search for the band edges over many further k-points): 14 s on 16 vCPUs (Intel Xeon).", "Together these used 12 vCPU-minutes.", "Of these, the runs added for a study of the band edges with spin–orbit coupling (methods run: r²SCAN, r²SCAN+SOC) used 9.0 vCPU-minutes.", "A calculation may also rest on runs that weren't added for it."]}}